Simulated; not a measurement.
{"step": "Al(CH3)2* + CuI* → Al(CH3)2I* + Cu*", "face": "θ-CuAl₂(001)", "about": "Part of a network of reactions for the thermal atomic layer deposition of CuAl2 on itself. The slab was cut from the crystal at rev-vdW-DF2's lattice (a = 6.044, c = 4.870 Å), and is 7.1 Å thick, with its lowest 55% of atoms held and Al outermost. In rev-vdW-DF2 it had the lowest surface energy of 29 endings of 9 low-index faces that aren't polar, each in its smallest cell, at chemical potentials midway between those of the film's equilibria with its two neighbouring solids. In rev-vdW-DF2's tests of this slab with Cl, CO and an adatom, a finer k-mesh than the energies' moved an energy of adsorption by up to 0.07 eV (5.8%), a wider cell (where the site was the same) by 0.02 eV (1.8%), and more held layers by 0.10 eV (8.0%), where the percentages are of those energies' mean size. The film is taken to be this form of the crystal, though it may grow in another, or be amorphous.", "method": "Plane-wave PAW DFT in our DFT code. rev-vdW-DF2 made the structures and vibrations, from starts that learned potentials proposed, and r²SCAN+rVV10, optB88-vdW and RPBE are single points on those structures. optB88-vdW is close kin to rev-vdW-DF2, so their agreement shows little, and RPBE has no dispersion, so it binds large fragments too weakly. A star marks what is adsorbed. Each fragment is alone in its cell on a clean face, where a film that grows is crowded and rough. Energies are electronic, with no zero-point energy unless they say so. The slab is Al64Cu24, with its lowest 48 atoms held, in a cell of 1.46 nm² by 25 Å, with a dipole correction. Its k-mesh is 3×3 for structures and 3×3 for energies, which are extrapolated from a Gaussian smearing of 0.2 eV. Each energy had a search for lower electronic states. rev-vdW-DF2's also tested for a magnet, and the other methods have spin only where it found one. Wavenumbers are with the slab held still, so by the reduced mass the stretch of a bond to one of its atoms is too low, by up to about half where that atom is much the lighter. Reactants and products are each at their lowest found, and apart, from runs that aren't among those timed here. For a metal complex that any cycle doses, a whole silane, H2, O2, O3 and N2O, that is only among the forms in which it lands from the gas. Atoms count as bonded within 1.22 times the sum of their covalent radii plus 0.1 Å, and hollows of different stacking aren't told apart.", "search": "The learned potential PET-MAD began 18 scans and 40 guesses with the bonds half made, and refined the lowest, which it also tried at 24 other places. Another learned potential climbed from 32 copies of the lowest tops. DFT tried 3 of the lowest paths, and a lower one may exist. Moves between sites and conformers are taken to be faster than the step. One calculator jumped between all these structures, which is the likely cause of any warning on its trajectory's energy.", "known_errors": ["Against 15 barriers of small molecules on Ru, Rh, Ir and NiAl, derived from measurements (three are those of functionals that match molecular beams, one of them RPBE), the mean absolute error was 0.41 eV (46% of the mean size) in rev-vdW-DF2, 0.50 (55%) in r²SCAN+rVV10, 0.35 (39%) in optB88-vdW and 0.16 (18%) in RPBE. On average rev-vdW-DF2 put the 7 from the gas 0.56 eV (77%) too low, the 5 splittings on the surface 0.29 eV (31%) too low and the 3 recombinations 0.28 eV (22%) too high. In rev-vdW-DF2, 29 differences between them of over 0.2 eV (0.87 on average) were 58% off, and 86% had the right sign. So rev-vdW-DF2 missed our pass mark (0.2 eV and 25%, with differences under 50% off and 85% right in sign). RPBE met it. Trends between faces are barely tested. No measured case had a halogen, a precursor or a large ligand, or was on Mo or a silicide.", "In all 26 whole reactions that were checked against tabulated enthalpies (of metal halides, carbonyls and RuO₄), all four methods put the way from the gaseous precursor to the film too far uphill, by a mean 1.6 to 1.9 eV a molecule (47% to 57% of the mean size). Their spread doesn't show this error, and how it's shared among the steps is unknown.", "A random 162 steps were searched again on PET-MAD alone, about three times as hard and from another seed. In rev-vdW-DF2 its top was over 0.1 eV lower (about 14% of a typical barrier) in 24, and that much higher in 11. Only 10 of the lower ones were converged saddles that lead to the products, and those were at most 0.5 eV lower.", "As a test of the program alone, VASP made r²SCAN+rVV10 single points on the same structures for 1099 steps of smaller fragments without spin. Its barriers differed from our DFT code's by a mean 0.004 eV (0.6% of their mean size), and by at most 0.03."], "outcome": "The top is a saddle that was converged on DFT's forces, with a negative curvature along its mode. DFT relaxations from its two sides gave the structures before and after it. Those could stop at 0.05 eV/Å, so either may be a shelf and no true minimum.", "top_above_the_reactants_eV": {"r²SCAN+rVV10": 0.77, "optB88-vdW": 0.61, "RPBE": 0.75}, "reaction_energy_eV": {"rev-vdW-DF2": 0.0, "r²SCAN+rVV10": -0.04, "optB88-vdW": -0.12, "RPBE": 0.06, "range": "0.18 eV, of values near zero (0.12 eV without RPBE)", "signs": "differ, but only by RPBE's"}, "rates": {"about": "By transition-state theory, at kT/h over the highest in free energy of the top and the two sides, with no tunnelling, diffusion or count of equivalent paths. Where two fragments meet, a constant is per site, and is to be multiplied by both coverages. The adsorbate's atoms vibrate harmonically on a rigid slab, with imaginary modes and those under 50 cm⁻¹ raised to that, which understates the entropy of what is loosely bound.", "°C": [200, 300, 400], "forward": {"rev-vdW-DF2_zero_point_change_to_the_top_eV": 0.0, "rev-vdW-DF2_prefactor_over_the_top_at_300_°C_per_s": "1.4e+12", "log10_rate_constant_per_s": {"rev-vdW-DF2": [5.4, 6.6, 7.4], "r²SCAN+rVV10": [4.0, 5.4, 6.4], "optB88-vdW": [5.6, 6.8, 7.6], "RPBE": [4.1, 5.5, 6.5], "range": [1.6, 1.4, 1.2], "range_without_RPBE": [1.6, 1.4, 1.2]}}, "backward": {"rev-vdW-DF2_zero_point_change_to_the_top_eV": -0.01, "rev-vdW-DF2_prefactor_over_the_top_at_300_°C_per_s": "6.5e+11", "log10_rate_constant_per_s": {"rev-vdW-DF2": [5.2, 6.3, 7.1], "r²SCAN+rVV10": [3.3, 4.8, 5.9], "optB88-vdW": [4.1, 5.5, 6.4], "RPBE": [4.5, 5.8, 6.7], "range": [1.9, 1.5, 1.2], "range_without_RPBE": [1.9, 1.5, 1.2]}}}, "in_rev-vdW-DF2": {"apart": {"Al(CH3)2*": "Al to 4 Al and 1 Cu; C to 1 Al", "CuI*": "Cu to 4 Al and 1 Cu; I to 1 Al", "Al(CH3)2I*": "Al to 2 Al; I to 1 Al", "Cu*": "Cu to 4 Al and 2 Cu"}, "along_the_path": {"before": {"eV_against_the_top_on_the_structures_mesh": -0.62, "parting_Cu10–I11_Å": 2.44, "forming_Al1–I11_Å": 4.8, "bonded": "Al to 4 Al and 1 Cu; C to 1 Al; Cu to 4 Al and 1 Cu"}, "top": {"eV_against_the_top_on_the_structures_mesh": 0.0, "parting_Cu10–I11_Å": 4.21, "forming_Al1–I11_Å": 2.64, "bonded": "Al to 3 Al and 1 Cu; C to 1 Al; Cu to 4 Al and 1 Cu"}, "after": {"eV_against_the_top_on_the_structures_mesh": -0.26, "parting_Cu10–I11_Å": 5.25, "forming_Al1–I11_Å": 2.77, "bonded": "Al to 4 Al and 1 Cu; C to 1 Al; Cu to 4 Al and 1 Cu; I to 1 Al"}}, "at_the_top": {"bonds_to_the_slab_Å": {"Al1–Cu(s)": [2.65], "Al1–Al(s)": [2.75, 2.78, 3.17], "C2–Al(s)": [2.35], "Cu10–Cu(s)": [2.41], "Cu10–Al(s)": [2.49, 2.51, 2.52, 2.53]}, "own_bonds_Å": {"Al1–C2": 2.09, "Al1–C6": 2.01, "Al1–I11": 2.64}, "bader_charge_e": -1.25, "bader_charges_e": {"Al1": 1.93, "C2": -0.89, "C6": -0.72, "Cu10": -0.93, "I11": -0.69}, "work_function_eV": {"clean": 4.06, "with_it": 4.25}, "d_band_centre_of_the_bonded_atoms_when_clean_eV": -3.8, "largest_move_of_a_slab_atom_Å": 0.32, "wavenumbers_cm-1": "15i 39 53 71 101 113 115 121 149 155 158 176 180 245 283 450 533 555 624 644 680 1158 1191 1372 1383 1386 1395 2883 2907 2923 2982 3008 3023", "structure_Å": "Al1 0.00 0.00 1.82; C2 -1.90 0.56 2.50; H3 -2.46 -0.31 2.86; H4 -1.39 1.02 3.37; H5 -2.62 1.34 2.21; C6 1.26 1.26 2.75; H7 0.87 2.28 2.81; H8 1.33 0.84 3.77; H9 2.29 1.31 2.36; Cu10 -3.14 -3.60 1.30; I11 0.42 -2.26 3.11; Cu(s) -0.06 -0.55 -0.77; Al(s) 0.83 1.75 -0.13; Al(s) 2.12 -1.57 0.05; Al(s) -2.21 0.39 0.18; Cu(s) -3.10 -3.62 -1.10; Al(s) -5.13 -4.60 0.20; Al(s) -4.04 -1.55 0.12; Al(s) -2.02 -5.57 0.24; Al(s) -1.08 -2.69 0.17"}}, "doubts": ["Some of these results are doubtful; see the notes after them."], "notes_on_the_results": {"doubts": ["Cu* moves distant atoms of the slab by up to 0.63 Å, so its energy may include a change of the face itself."]}, "run_times": ["a search for a fragment's poses with the learned potential PET-MAD (97 atoms): 646 s on 16 vCPUs (AMD EPYC).", "a search for a step's saddles with the learned potential PET-MAD (99 atoms): 2,501 s on 16 vCPUs (AMD EPYC).", "rev-vdW-DF2 search for a saddle and its ends in our DFT code, with the learned potential PET-MAD choosing the steps, 2 runs (99 atoms): 691 to 6,138 s each on 16 vCPUs (AMD EPYC).", "rev-vdW-DF2 relaxation of a slab in our DFT code (88 atoms): 45 s on 16 vCPUs (AMD EPYC).", "rev-vdW-DF2 single point on a slab in our DFT code, with a search for lower electronic states, 3 runs (88 to 99 atoms): 29 to 380 s each on 16 vCPUs (AMD EPYC).", "r²SCAN+rVV10 single point on a slab in our DFT code, with a search for lower electronic states, 2 runs (88 to 99 atoms): 112 to 267 s each on 16 vCPUs (AMD EPYC).", "optB88-vdW single point on a slab in our DFT code, with a search for lower electronic states, 2 runs (88 to 99 atoms): 32 to 83 s each on 16 vCPUs (AMD EPYC, Intel Xeon).", "RPBE single point on a slab in our DFT code, with a search for lower electronic states, 2 runs (88 to 99 atoms): 34 to 68 s each on 16 vCPUs (AMD EPYC).", "searches for saddles and their ends with a learned potential, and not DFT (99 atoms): 24 s on one shared H100.", "rev-vdW-DF2 force constants of an adsorbate by finite differences in our DFT code, 2 runs (99 atoms): 1,287 to 1,426 s each on 16 vCPUs (AMD EPYC)."]}